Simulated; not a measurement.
{"formula": "Ag14GaSn", "space_group": "Amm2", "property": "orbital make-up of the electronic states", "method": {"name": "r²SCAN, with Löwdin's projections of the states", "program": "our DFT code", "known_error": "In our tests on 61 crystals, our DFT code and VASP agreed within 0.05 eV on a centre and 1 point on a share nine times in ten, but another choice of orbitals often changes a share by 10 to 60% of itself, and typically moves a centre by 0.1 eV, or by 0.3 for an early metal's d and 0.7 for a metal's p."}, "notes": ["Our DFT code projects the states on free atoms' orbitals, made orthogonal by Löwdin's method, and our own script averages over energy, so counts and shares are approximate.", "A shell's centre is the mean energy of the middle 80% of its filled states, over all its element's atoms, and its marks are the means around their 10% and 90% points. Its count includes its share of the bonds, so a formally empty shell has one too.", "Energies are from the Fermi level, and states are counted down to −12 eV, or −17 for Ga 4s, Ga 4p, Sn 5s and Sn 5p. A shell may have gaps between its marks, so its centre is a mean and needn't be a level. Weight in a distant band can pull a mark far out, and the centre too.", "Densities of states are of both spins, and are converged to about 5%, except beside narrow peaks and in dips. Those at the Fermi level are averaged over about 0.1 eV, so beside a steep edge they take in its tail.", "These states are calculated without spin–orbit coupling, which would split Sn 5p.", "The remaining notes are on the crystal's structure and ground state.", "r²SCAN puts grey tin, the reference for Sn, about 0.1 eV per atom too far below white tin, the metal (against the real difference in Mehl et al., arXiv:2010.07168). So a metal's formation energy can be about 0.1 eV too high for each Sn atom, as our fit to measured intermetallics also finds, with a wide scatter. That changes its energy above the hull only where elemental Sn is a competing phase."], "caution": "Some of these results are doubtful; see the notes after them.", "values": {"filled_shells": {"Ag 4d": {"electrons_per_atom": 9.9, "centre_eV": -4.85, "lower_mark_eV": -6.2, "upper_mark_eV": -3.5}, "Ga 4s": {"electrons_per_atom": 1.5, "centre_eV": -6.12, "lower_mark_eV": -9.6, "upper_mark_eV": -1.2}, "Ga 4p": {"electrons_per_atom": 2.5, "centre_eV": -3.49, "lower_mark_eV": -7.4, "upper_mark_eV": -0.5}, "Sn 5s": {"electrons_per_atom": 1.6, "centre_eV": -7.53, "lower_mark_eV": -10.0, "upper_mark_eV": -1.6}, "Sn 5p": {"electrons_per_atom": 3.0, "centre_eV": -3.74, "lower_mark_eV": -7.1, "upper_mark_eV": -0.6}}, "states_at_the_fermi_level_per_eV_per_atom": 0.26, "mean_states_per_eV_per_atom_in_ranges_from_the_fermi_level": {"−1.5 to 0 eV": 0.27, "−0.3 to 0 eV": 0.28, "0 to 0.3 eV": 0.26, "0 to 1.5 eV": 0.26}, "shares_at_the_fermi_level_percent": {"Ag 4d": 13, "Ga 4p": 10, "Sn 5p": 10, "Ga 4s": 3, "Sn 5s": 3, "the rest": 60}, "states_at_the_fermi_level_per_eV_per_atom_of_its_element": {"Ag 4d": 0.038, "Ga 4s": 0.14, "Ga 4p": 0.43, "Sn 5s": 0.11, "Sn 5p": 0.43}}, "structure": {"cell": {"a": 9.506, "b": 5.876, "c": 10.105}, "sites": [["Ag", "2a", 0, 0, 0], ["Ag", "2a", 0, 0, 0.5005], ["Ag", "4c", 0.2452, 0, 0.1667], ["Ag", "4c", 0.2507, 0, 0.6685], ["Ag", "4d", 0, 0.2488, 0.7497], ["Ag", "4e", 0.5, 0.2482, 0.0816], ["Ag", "8f", 0.2468, 0.247, 0.9183], ["Ga", "2b", 0.5, 0, 0.8304], ["Sn", "2b", 0.5, 0, 0.3326]], "relaxed_in": "r²SCAN", "starting_structure": "a calculated one from the Alexandria database"}, "ground_state": {"method": "r²SCAN", "program": "our DFT code", "energy_above_hull_meV_per_atom": 25, "magnetic_order": "none"}, "notes_on_the_results": {"notes": ["Within 1.5 eV of the Fermi level the density of states, per eV and atom and averaged over about 0.1 eV, is highest (0.29) at −0.35 eV. Within 1.5 eV of the Fermi level it is lowest (0.23) at −0.75 eV.", "The rest of the states lies in shells that aren't named, such as most elements' outer s, or in no orbital, as between the atoms. At the Fermi level it is so large that the named shells are a poor description. Most metals' empty p shells aren't projected on, so their neighbours' counts and shares take in part of that weight."]}, "run_times": {"this_property": ["Our DFT code, r²SCAN single point with density of states (16 atoms, 196 k-points, 1,183-point k-mesh for the density of states): 2.9 min on 16 vCPUs (Intel Xeon)."]}}